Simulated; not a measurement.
{"formula": "Pb2HIO6", "space_group": "P1", "property": "spin–orbit splittings at the band edges", "method": {"name": "r²SCAN with spin–orbit coupling", "program": "dft", "known_error": "In our tests on 11 semiconductors with no atom heavier than tellurium, r²SCAN's split-off energies were typically 5% under the measured ones (in Carrier and Wei, arXiv:cond-mat/0403409), while its gaps are usually too narrow, and its spin splittings have had only one test against measurement (Sakano et al., arXiv:1205.3005)."}, "notes": ["The bands, and so the gap, were made self-consistent with spin–orbit coupling, with no atom moved.", "Coordinates of k are in the reciprocal axes of the conventional cell.", "The remaining notes are on the crystal's structure and ground state.", "The gap in r²SCAN is typically 20 to 30% too narrow, by our tests."], "values": {"r²SCAN_gap_without_the_coupling_eV": 3.17, "r²SCAN_gap_with_the_coupling_eV": 3.16, "valence_top_at": "near k = (−0.02, 0.49, 0.49)", "conduction_bottom_at": "Γ", "valence_spin_splitting_meV": 2, "valence_spin_splitting_coefficient_α_eV_Å": 0.21, "conduction_spin_splitting_meV": 0, "conduction_spin_splitting_coefficient_α_eV_Å": "under 0.05"}, "structure": {"cell": {"a": 5.502, "b": 5.826, "c": 5.92, "alpha": 61.74, "beta": 62.63, "gamma": 64.14}, "sites": [["Pb", "1a", 0, 0, 0], ["Pb", "1a", 0.4646, 0.5318, 0.4948], ["H", "1a", 0.6634, 0.5898, 0.9014], ["I", "1a", 0.275, 0.3155, 0.1517], ["O", "1a", 0.0512, 0.5481, 0.3554], ["O", "1a", 0.0523, 0.525, 0.9182], ["O", "1a", 0.0815, 0.0584, 0.3615], ["O", "1a", 0.4815, 0.6169, 0.8881], ["O", "1a", 0.5261, 0.1376, 0.8997], ["O", "1a", 0.5406, 0.1582, 0.3313]], "relaxed_in": "r²SCAN", "starting_structure": "a calculated one from the Alexandria database"}, "ground_state": {"method": "r²SCAN", "program": "dft", "energy_above_hull_meV_per_atom": 23, "magnetic_order": "none"}, "notes_on_the_results": {"notes": ["Without the coupling, neither edge is a threefold level that lies clear of the other bands, so no split-off energy is given.", "Spins at the valence edge: the band's two branches lie 1.5 meV apart. The edge lies 0.024 Å⁻¹ from the zone-boundary point k = (0, 0.5, 0.5), where time reversal makes them meet, and under 1 meV higher than the band there. Near that point they part by 2αk, with a linear coefficient α of 0.21 eV Å roughly along [2 −3 −2] and next to nothing across it. The edge was found in a direction in which α is under 0.05 eV Å. The spins keep mostly to one axis, roughly along [3 −1 1]. Their component along it makes up 99% of their squared length, with each direction of k weighted by its splitting squared. Rashba's pattern makes up 44% of the spins' squared length, with the same weights.", "Spins at the conduction edge: the band's two branches lie within 1 meV of each other. Near Γ they have no splitting that is linear in k, or one with a coefficient under 0.05 eV Å. The fit gives about 0.041, which is too small to be resolved here."]}, "run_times": {"this_property": ["r²SCAN+SOC single point with band energies (10 atoms, 4×4×4 k-mesh, with a search for the band edges over many further k-points): 31 s on 16 vCPUs (Intel Xeon)."]}}